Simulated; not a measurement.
{"title": "HF splitting its H–F bond over AlF and N, with a second HF as the proton's relay, on AlN(10-10), with one F on each top Al and one H on each top N", "sort": "a cation's further halogenation", "process": "chemical etching, by neutral molecules or atoms in a vacuum, with no ions, light or solvent", "equation": "*AlF + *N + HF(g) + HF(g) → *AlF–F + *N–H + HF(g)", "notation": "A star marks an atom that is bound to the rest of the solid, a dot a dangling bond, and (g) one molecule or atom in the gas. A cation is written with every halogen that touches it, shared ones included, and without its other anions, so that isn't its valence.", "surface": "AlN(10-10), with one F on each top Al and one H on each top N.", "molecules": ["HF, hydrogen fluoride"], "series": [{"series": "A molecule parts over two of the surface's atoms (the etchant: HF; the surface: AlN(10-10), with one F on each top Al and one H on each top N; the site: 1; the cation's halogens: F; the atoms to which its halves are drawn: Al and N)", "what_changes": "the proton's relay", "here": "HF"}, {"series": "A molecule parts over two of the surface's atoms (the etchant: HF; the proton's relay: HF; the cation's halogens: F; the atoms to which its halves are drawn: a cation and N)", "what_changes": "the surface and its site", "here": "AlN(10-10), with one F on each top Al and one H on each top N; site 1, Al and N"}], "method": {"slab": "The slab was cut from the bulk crystal, with 4 bilayers and the same ending on its back. That and the lowest 2 bilayers are held. The best arrangements from annealing with the learned potential PET-MAD-S were at most 0.01 eV lower in DFT. For this record DFT relaxed all but the 60 held atoms of the slab's 120 (Al₄₈N₄₈H₁₂F₁₂), in a periodic cell of 10.56 by 9.95 Å at 118° (0.93 nm²) that is 27.5 Å high. The cell's sides and the held atoms' places were set beforehand, with our DFT code, another plane-wave PAW code.", "dft": "Plane-wave PAW DFT in VASP 6.6.1, with a cutoff of 500 eV, the Γ point alone, Gaussian smearing of 0.01 eV and a dipole correction. Each gas is one molecule in a box, at the same cutoff. The PAW datasets are VASP's Al, F_GW_new, H_GW and N_GW_new, whose projectors are applied in real space on slabs. Structures were converged on r²SCAN+rVV10's own forces, to 0.03 eV/Å unless a doubt says otherwise, by our optimiser, in which a learned potential only chooses the next point. Each energy is then a single point from a fresh start, with its total moment held at a whole number. Where a closed shell on a slab had orbitals that polarise easily, or a narrow gap, a start with opposed moments was tried too, and a triplet if that won, if the gap was narrow or, in r²SCAN+rVV10, if one atom had filled and empty levels close together. A molecule with a small gap was tried at other total moments. Other methods began from r²SCAN+rVV10's moments, and on a slab kept an open shell's total. The lowest state is given, and that search can miss a lower one. The values in HSE06-D3(BJ), rev-vdW-DF2 and RPBE are such single points on r²SCAN+rVV10's structures, and not those methods' own minima or saddles. RPBE has no dispersion term, so can put a state that dispersion binds, as it does a large adsorbed molecule, far too high. Short launches in RPBE start each run, seed its spins, and print the charges of r²SCAN+rVV10's orbitals, which they then hold still. Their energies and forces, of which VASP can warn, aren't used. HSE06's exact exchange is on VASP's coarser grid (PRECFOCK = Fast), which by an estimate puts about 1% of such cases off by 0.02 to 0.05 eV, or over 10% of a small value.", "search": "Paths were searched with the potential PET-MAD (PET-MAD-S 1.6, learned from r²SCAN without spin), with D3(BJ) added. From 2 choices of reacting atoms it relaxed 179 poses with the bonds half made, tried to climb from 9 of them to saddles, and drove the bonds from 16 other starts, and found 10 paths, repeats included. 6 of the lowest paths were then tried in DFT. The record gives one that runs downhill from the gas if there is one, and otherwise the lowest, preferring those without side reactions. Each saddle has a negative curvature in DFT, and was followed down on both sides. A lower path, or another reaction altogether, may exist. Any barrier between the gas and the path's start wasn't searched for in DFT. Beside those counts, a second search from 25 new starts, with another learned potential, offered DFT two further paths. The path that is given came from it. The lowest product was also sought by a second search, from new starts.", "zero_point_terms": "They are harmonic, from the vibrations of 13 atoms at and around the reacting bonds, with all the others held. DFT's are from central differences of 0.03 Å, which soften the turning of an X–H, so that a free H₂'s or HF's reads up to about 200i cm⁻¹. "}, "known_errors": ["This sort of step hasn't been checked against measurements. Where 17 saddles from the same search were set against experiments, mostly for small molecules on silicon and metals, r²SCAN+rVV10's energy from the gas was off by 0.38 eV on average (70% of their mean size), and too low in 16. These checks, and any counts of repeated searches, are from calculations in our DFT code, another code. The quickest 26 of 28 steps that were searched afresh in both codes had the same sort of outcome, though in one a search found only a part of the path. Their r²SCAN+rVV10 barriers and other energies differed by a mean 0.018 eV (under 2%), and by at most 0.05 eV but for two reaction energies (0.13 and 0.28 eV), whose searches probably found different products. The other 2 weren't compared.", "In a random 44 steps with a whole barrier, a harder search from another seed moved that by a mean 0.04 eV (3%), and lowered no highest saddle by over 0.05 eV, but in two it found only a barrier 0.3 or 0.5 eV (5 or 48%) higher. Of eight with a partial or stray path, it lowered one by 1.05 eV (75% of those barriers' mean). Of 11 with no barrier, it gave a saddle in one. ", "Energies are electronic ones, extrapolated to no smearing, with no zero-point, thermal or entropy terms and no spin–orbit coupling. They hold for this slab and coverage, and the slab's size wasn't varied for this case."], "doubts": ["Some of these results are doubtful; see the notes after them."], "reacting_bonds": {"mechanism_searched": "The molecule's F goes to Al. Its H goes to N. The proton goes by way of a second HF, which takes it and gives up one of its own.", "site_and_mechanism": "over two bonded atoms", "bonds_to_form": ["Al85–F121", "F123–H122", "N79–H124"], "bonds_to_break": ["F121–H122", "F123–H124"], "bonds_free_to_break_or_stay": ["Al85–N79"]}, "outcome": "Two saddles were found on the path. On its path the second molecule reacts by itself, and relays no proton, and the first only takes its place afterwards.", "values": [{"quantity": "barrier, for a later part of the step", "definition": "The energy of saddle 1 less that of the adsorbed complex. It's the path's largest rise from a minimum to a later saddle. The path itself starts 0.49 eV above the latter, and no barrier between those two was calculated.", "eV": {"r²SCAN+rVV10": 1.54, "HSE06-D3(BJ)": 1.7, "rev-vdW-DF2": 1.6, "RPBE": 1.95}, "agreement": "The slab's 3 methods with dispersion span 0.16 eV, or 10% of r²SCAN+rVV10's value.", "zero_point_term_to_add_eV": {"r²SCAN+rVV10": -0.05}}, {"quantity": "saddle's energy from the gas, for a later part of the step", "definition": "The energy of saddle 1 less that of the reactants apart. It's negative where the saddle lies below the gas's level.", "eV": {"r²SCAN+rVV10": 0.38, "HSE06-D3(BJ)": 0.72, "rev-vdW-DF2": 0.66, "RPBE": 1.63}, "agreement": "The slab's 3 methods with dispersion agree on the sign, and span 0.34 eV, or 89% of r²SCAN+rVV10's value. RPBE, without dispersion, has the same sign as r²SCAN+rVV10.", "zero_point_term_to_add_eV": {"r²SCAN+rVV10": 0.1}}, {"quantity": "reverse barrier, for a part of the step", "definition": "The energy of saddle 1 less that of intermediate 1. It's the largest such rise on the way back from the path's end. Each method takes its own largest such value, among the sound states that it calculated, so in RPBE it's from the path's end to saddle 1.", "eV": {"r²SCAN+rVV10": 1.01, "HSE06-D3(BJ)": 0.99, "rev-vdW-DF2": 0.96, "RPBE": 1.08}, "agreement": "The slab's 3 methods with dispersion span 0.05 eV, or 5% of r²SCAN+rVV10's value.", "zero_point_term_to_add_eV": {"r²SCAN+rVV10": -0.09}}, {"quantity": "adsorption energy", "definition": "The energy of the adsorbed complex less that of the reactants apart. It's negative where the gas binds, before it reacts. Only places near the reacting sites were searched.", "eV": {"r²SCAN+rVV10": -1.16, "HSE06-D3(BJ)": -0.97, "rev-vdW-DF2": -0.95, "RPBE": -0.32}, "agreement": "The slab's 3 methods with dispersion agree on the sign, and span 0.21 eV, or 18% of r²SCAN+rVV10's value. RPBE, without dispersion, has the same sign as r²SCAN+rVV10.", "zero_point_term_to_add_eV": {"r²SCAN+rVV10": 0.15}}, {"quantity": "reaction energy", "definition": "The energy of the products apart less that of the reactants apart. It's negative where the step releases energy. The surface after was relaxed from this path's end, and may not be in its lowest form.", "eV": {"r²SCAN+rVV10": -0.03, "HSE06-D3(BJ)": 0.22, "rev-vdW-DF2": 0.16, "RPBE": 0.69}, "agreement": "The slab's 3 methods with dispersion lie on both sides of zero, and span 0.25 eV.", "zero_point_term_to_add_eV": {"r²SCAN+rVV10": 0.11}}, {"quantity": "reaction energy before anything leaves", "definition": "The energy of the path's end less that of the reactants apart.", "eV": {"r²SCAN+rVV10": -0.57, "HSE06-D3(BJ)": -0.22, "rev-vdW-DF2": -0.28, "RPBE": 0.55}, "agreement": "The slab's 3 methods with dispersion agree on the sign, and span 0.35 eV, or 61% of r²SCAN+rVV10's value. RPBE, without dispersion, has the opposite sign to r²SCAN+rVV10.", "zero_point_term_to_add_eV": {"r²SCAN+rVV10": 0.18}}, {"quantity": "desorption energy of what leaves", "definition": "The energy of the products apart less that of the path's end. It includes the surface's relaxation afterwards, and no barrier to it was searched for.", "eV": {"r²SCAN+rVV10": 0.54, "HSE06-D3(BJ)": 0.44, "rev-vdW-DF2": 0.44, "RPBE": 0.14}, "agreement": "The slab's 3 methods with dispersion agree on the sign, and span 0.10 eV, or 19% of r²SCAN+rVV10's value. RPBE, without dispersion, has the same sign as r²SCAN+rVV10.", "zero_point_term_to_add_eV": {"r²SCAN+rVV10": -0.08}}], "notes": ["A separate search over sites and conformers found no product of this equation alone that lies more than 0.05 eV below this path's."], "states": {"about": "All of these are r²SCAN+rVV10's, unless a key names another method. An atom's number is its place in the cell, and a bonded neighbour is any atom within about 1.3 times the sum of the covalent radii, which at a saddle can be a mere contact. Energies count from the surface before the step, with any arriving gas far away. An imaginary wavenumber is from DFT's curvature along a direction that the optimiser's model gave, so its size is roughly a lower limit. Stiff vibrations are the harmonic ones above 1300 cm⁻¹, of the atoms around the reacting bonds alone. A slab's gap and edges are those of the whole thin slab at its k-points, surface states and underside included, so they aren't the material's own. Where a molecule has no bound empty level, its LUMO is a state of its box. The dipole is the whole cell's, and is positive where its positive end is on top. Bader's charges are from VASP's smooth valence density, in basins that critic2 found, and in tests lay up to 0.23 e from those of our DFT code (about 6% of Si's, and 10% of H's). ", "in_order": [{"state": "the surface before the step", "is": "a minimum", "lengths_Å": {"Al85–N79": 1.89}, "stiff_vibrations_per_cm": [3359], "bonded_neighbours_Å": {"N79": "Al73 1.88, Al61 1.88, Al85 1.89, Al90 1.89", "Al85": "F97 1.66, N79 1.89, N81 1.89, N91 1.89"}, "bader_charges_e": {"N79": -2.4, "Al85": 2.44}, "gap_eV": {"r²SCAN+rVV10": 5.27, "HSE06-D3(BJ)": 6.05}, "band_edges_from_the_vacuum_eV": {"r²SCAN+rVV10": {"highest_filled": -8.55, "lowest_empty": -3.28}, "HSE06-D3(BJ)": {"highest_filled": -9.18, "lowest_empty": -3.14}}, "dipole_e_Å": 0.0}, {"state": "the first arriving gas", "is": "a molecule of HF", "lengths_Å": {"F121–H122": 0.92}, "stiff_vibrations_per_cm": [4055], "bonded_neighbours_Å": {"F121": "H122 0.92", "H122": "F121 0.92"}, "bader_charges_e": {"F121": -0.77, "H122": 0.77}, "homo_lumo_gap_eV": {"r²SCAN+rVV10": 9.72, "HSE06-D3(BJ)": 10.73}}, {"state": "the second arriving gas", "is": "a molecule of HF", "lengths_Å": {"F123–H124": 0.92}, "stiff_vibrations_per_cm": [4055], "bonded_neighbours_Å": {"F123": "H124 0.92", "H124": "F123 0.92"}, "bader_charges_e": {"F123": -0.77, "H124": 0.77}, "homo_lumo_gap_eV": {"r²SCAN+rVV10": 9.72, "HSE06-D3(BJ)": 10.73}}, {"state": "the adsorbed complex", "is": "a minimum off the path, the lowest that was found with the gas whole, which may lie at another site", "energy_eV": -1.16, "lengths_Å": {"F123–H122": 4.08, "F121–H122": 0.94, "F123–H124": 0.94, "H122–F98": 1.78, "H124–F99": 1.8}, "stiff_vibrations_per_cm": [3342, 3693, 3717], "bonded_neighbours_Å": {"F98": "Al86 1.68", "F99": "Al87 1.68", "F121": "H122 0.94", "H122": "F121 0.94", "F123": "H124 0.94", "H124": "F123 0.94"}, "bader_charges_e": {"F98": -0.85, "F99": -0.85, "F121": -0.8, "H122": 0.79, "F123": -0.8, "H124": 0.8, "sum over the atoms from the gas": -0.01}, "gap_eV": {"r²SCAN+rVV10": 5.29, "HSE06-D3(BJ)": 6.06}, "dipole_e_Å": -0.01}, {"state": "the path's start", "is": "a minimum", "energy_eV": -0.67, "lengths_Å": {"Al85–F121": 3.57, "F123–H122": 3.24, "N79–H124": 2.66, "F121–H122": 0.95, "F123–H124": 1.04, "Al85–N79": 2.0}, "other_bonds_since_the_reactants": "Al85–F123, Al87–F97 and F102–H124 formed"}, {"state": "saddle 1", "is": "a saddle", "energy_eV": 0.38, "lengths_Å": {"Al85–F121": 3.52, "F123–H122": 3.23, "N79–H124": 1.49, "F121–H122": 0.95, "F123–H124": 1.07, "Al85–N79": 2.15}, "angles_deg": {"H122–F121–Al85": 77, "N79–Al85–F121": 113, "F121–H122–F123": 63, "H124–F123–H122": 141, "F123–H124–N79": 144, "Al85–N79–H124": 61}, "imaginary_wavenumber_per_cm": 649, "stiff_vibrations_per_cm": [2062, 3324, 3503], "bonded_neighbours_Å": {"N79": "Al73 1.91, Al90 1.92, Al61 1.95, Al85 2.15", "Al85": "F97 1.78, F123 1.83, N81 1.86, N91 1.87, N79 2.15", "F121": "H122 0.95", "H122": "F121 0.95", "F123": "H124 1.07, Al85 1.83", "H124": "F123 1.07"}, "bader_charges_e": {"N79": -2.31, "Al85": 2.46, "F121": -0.81, "H122": 0.79, "F123": -0.79, "H124": 0.65}, "gap_eV": {"r²SCAN+rVV10": 5.27, "HSE06-D3(BJ)": 6.04}, "dipole_e_Å": 0.09, "other_bonds_since_the_reactants": "Al87–F97 formed"}, {"state": "intermediate 1", "is": "a minimum", "energy_eV": -0.63, "lengths_Å": {"Al85–F121": 3.04, "F123–H122": 3.25, "N79–H124": 1.01, "F121–H122": 0.95, "F123–H124": 1.93, "Al85–N79": 3.09}, "stiff_vibrations_per_cm": [3233, 3530, 3601], "bonded_neighbours_Å": {"N79": "H124 1.01, Al61 1.86, Al73 1.88, Al90 1.89", "Al85": "F123 1.66, F97 1.67, N91 1.88, N81 1.93", "F121": "H122 0.95", "H122": "F121 0.95", "F123": "Al85 1.66", "H124": "N79 1.01"}, "bader_charges_e": {"N79": -2.02, "Al85": 2.46, "F121": -0.81, "H122": 0.8, "F123": -0.85, "H124": 0.39}, "gap_eV": {"r²SCAN+rVV10": 5.28, "HSE06-D3(BJ)": 6.06}, "dipole_e_Å": -0.02, "other_bonds_since_the_reactants": "Al85–F123 formed"}, {"state": "saddle 2", "is": "a saddle", "energy_eV": 0.17, "lengths_Å": {"Al85–F121": 2.0, "F123–H122": 1.27, "N79–H124": 1.02, "F121–H122": 1.07, "F123–H124": 2.84, "Al85–N79": 2.95}, "angles_deg": {"H122–F121–Al85": 76, "N79–Al85–F121": 86, "F121–H122–F123": 135, "H124–F123–H122": 84, "F123–H124–N79": 103, "Al85–N79–H124": 26}, "imaginary_wavenumber_per_cm": 220, "stiff_vibrations_per_cm": [2056, 3243, 3350], "bonded_neighbours_Å": {"N79": "H124 1.02, Al73 1.90, Al61 1.90, Al90 1.90", "Al85": "F97 1.69, F123 1.81, F121 2.00, N91 1.89, N81 1.99", "F121": "H122 1.07, Al85 2.00", "H122": "F121 1.07, F123 1.27", "F123": "H122 1.27, Al85 1.81", "H124": "N79 1.02"}, "bader_charges_e": {"N79": -2.01, "Al85": 2.48, "F121": -0.81, "H122": 0.75, "F123": -0.81, "H124": 0.35}, "gap_eV": {"r²SCAN+rVV10": 5.22, "HSE06-D3(BJ)": 6.0}, "dipole_e_Å": 0.12, "other_bonds_since_the_reactants": "Al87–F97 formed"}, {"state": "the path's end", "is": "a minimum", "energy_eV": -0.57, "lengths_Å": {"Al85–F121": 1.67, "F123–H122": 0.94, "N79–H124": 1.01, "F121–H122": 2.36, "F123–H124": 3.62, "Al85–N79": 3.05}, "stiff_vibrations_per_cm": [3243, 3585, 3685], "bonded_neighbours_Å": {"N79": "H124 1.01, Al61 1.87, Al90 1.88, Al73 1.88", "Al85": "F121 1.67, F97 1.68, N91 1.87, N81 1.93", "F121": "Al85 1.67", "H122": "F123 0.94", "F123": "H122 0.94", "H124": "N79 1.01"}, "bader_charges_e": {"N79": -2.01, "Al85": 2.46, "F121": -0.85, "H122": 0.79, "F123": -0.81, "H124": 0.36}, "gap_eV": {"r²SCAN+rVV10": 5.27, "HSE06-D3(BJ)": 6.05}, "dipole_e_Å": 0.01, "other_bonds_since_the_reactants": "Al87–F97 formed"}, {"state": "the surface after the step", "is": "a minimum", "lengths_Å": {"Al85–F121": 1.66, "N79–H124": 1.01, "Al85–N79": 3.06}, "stiff_vibrations_per_cm": [3237, 3608], "bonded_neighbours_Å": {"N79": "H124 1.01, Al61 1.87, Al73 1.88, Al90 1.89", "Al85": "F121 1.66, F97 1.68, N91 1.87, N81 1.91", "F121": "Al85 1.66", "H124": "N79 1.01"}, "bader_charges_e": {"N79": -2.0, "Al85": 2.46, "F121": -0.85, "H124": 0.36}, "gap_eV": {"r²SCAN+rVV10": 5.27, "HSE06-D3(BJ)": 6.04}, "band_edges_from_the_vacuum_eV": {"r²SCAN+rVV10": {"highest_filled": -8.51, "lowest_empty": -3.25}, "HSE06-D3(BJ)": {"highest_filled": -9.15, "lowest_empty": -3.1}}, "dipole_e_Å": 0.02, "other_bonds_since_the_reactants": "Al87–F97 formed"}, {"state": "the leaving gas", "is": "a molecule of HF", "lengths_Å": {"F123–H122": 0.92}, "stiff_vibrations_per_cm": [4056], "bonded_neighbours_Å": {"H122": "F123 0.92", "F123": "H122 0.92"}, "bader_charges_e": {"H122": 0.76, "F123": -0.76}, "homo_lumo_gap_eV": {"r²SCAN+rVV10": 9.72, "HSE06-D3(BJ)": 10.73}}]}, "structures": {"about": "Positions in Å of the reacting groups and the atoms that hold them, with the vacuum along +z. The minima and saddles are r²SCAN+rVV10's. The slab is periodic in its plane, so two bonded atoms may be printed a cell apart.", "the path's start": "Al61 -3.49 6.59 13.85; Al73 -2.34 4.43 15.64; N79 -3.20 6.11 15.67; N81 -0.48 7.48 15.60; Al85 -2.06 7.40 16.67; Al90 -4.89 5.87 16.43; N91 -3.08 8.99 16.46; F97 -1.01 8.28 17.87; F102 -4.56 5.47 18.10; F121 0.39 6.10 18.92; H122 0.64 7.02 18.85; F123 -2.51 6.48 18.27; H124 -3.42 5.99 18.31", "saddle 1": "Al61 -3.50 6.58 13.89; Al73 -2.33 4.38 15.62; N79 -3.22 6.07 15.75; N81 -0.45 7.51 15.60; Al85 -1.96 7.54 16.69; Al90 -4.98 5.84 16.49; N91 -3.07 9.02 16.45; F97 -0.98 8.37 17.92; F102 -4.73 5.31 18.05; F121 0.40 6.13 18.89; H122 0.66 7.04 18.86; F123 -2.39 6.34 18.02; H124 -2.95 5.94 17.21", "saddle 2": "Al61 -3.54 6.57 13.76; Al73 -2.32 4.32 15.58; N79 -3.29 5.95 15.54; N81 -0.56 7.55 15.81; Al85 -1.86 7.84 17.30; Al90 -4.89 5.83 16.56; N91 -3.02 9.09 16.49; F97 -0.83 8.78 18.25; F102 -4.54 5.16 18.05; F121 -1.38 6.23 18.39; H122 -2.35 6.50 18.74; F123 -3.20 7.39 18.42; H124 -2.55 6.61 15.77", "the path's end": "Al61 -3.54 6.58 13.75; Al73 -2.33 4.34 15.59; N79 -3.37 5.92 15.49; N81 -0.48 7.58 15.77; Al85 -1.73 7.82 17.22; Al90 -4.94 5.82 16.52; N91 -3.02 9.01 16.55; F97 -0.79 8.71 18.28; F102 -4.65 5.37 18.11; F121 -2.13 6.37 17.95; H122 -4.19 6.83 18.99; F123 -4.18 7.77 19.01; H124 -2.74 6.59 15.91"}, "notes_on_the_results": {"doubts": ["The path's start lies 0.49 eV above the adsorbed complex. No path up to it was converged, so a higher saddle may lie there.", "By the path's start F97 has already moved by over 1 Å, with Al87–F97 formed. No saddle was located for that, and one may lie higher."]}, "run_times": ["search for the step's paths with the learned potential PET-MAD and D3(BJ) (124 atoms): 4,982 s on 16 vCPUs (AMD EPYC).", "starts for a second search with the learned potential PET-MAD and D3(BJ) (124 atoms): 329 s on 8 vCPUs (AMD EPYC).", "searches for saddles and their ends with a learned potential, and not DFT (124 atoms): 89 s on one shared H100.", "single points on a second search's paths with the learned potential PET-MAD and D3(BJ) (124 atoms): 204 s on 4 vCPUs (AMD EPYC).", "r²SCAN+rVV10 relaxation in VASP, with the learned potential PET-MAD choosing the steps, 9 runs (120 to 124 atoms): 208 to 807 s each on 32 vCPUs (AMD EPYC, Intel Xeon).", "r²SCAN+rVV10 single point in VASP, after a rough start in RPBE, 14 runs (120 to 124 atoms): 174 to 437 s each on 32 vCPUs (AMD EPYC, Intel Xeon).", "r²SCAN+rVV10 relaxation of a molecule in VASP, with the learned potential PET-MAD choosing the steps, 2 runs (2 atoms): 87 to 112 s each on 8 vCPUs (AMD EPYC, Intel Xeon).", "r²SCAN+rVV10 single point of a molecule in VASP, after a rough start in RPBE, 2 runs (2 atoms): 88 to 94 s each on 8 vCPUs (AMD EPYC).", "r²SCAN+rVV10 search for saddles and their ends in VASP, with the learned potential PET-MAD choosing the steps (124 atoms): 6,996 s on 32 vCPUs (AMD EPYC).", "search for the lowest product with the learned potential PET-MAD and D3(BJ), 2 runs (122 to 124 atoms): 204 to 422 s each on 16 vCPUs (AMD EPYC, Intel Xeon).", "first guesses at the step's saddles with the learned potential PET-MAD and D3(BJ) (122 atoms): 235 s on 16 vCPUs (Intel Xeon).", "relaxations with a learned potential, and not DFT (122 atoms): 54 s on one shared H100.", "checks of the proposed structures with the learned potential PET-MAD and D3(BJ) (122 atoms): 14 s on 8 vCPUs (Intel Xeon).", "rev-vdW-DF2 single point of a molecule in VASP, after a rough start in RPBE, 2 runs (2 atoms): 34 to 36 s each on 8 vCPUs (AMD EPYC).", "RPBE single point of a molecule in VASP, after a rough start in RPBE, 2 runs (2 atoms): 18 to 20 s each on 8 vCPUs (AMD EPYC).", "HSE06-D3(BJ) single point of a molecule in VASP, after a rough start in RPBE, 2 runs (2 atoms): 27 to 30 s each on 8 vCPUs (AMD EPYC).", "rev-vdW-DF2 single point in VASP, after a rough start in RPBE, 7 runs (120 to 124 atoms): 147 to 179 s each on 16 vCPUs (AMD EPYC, Intel Xeon).", "RPBE single point in VASP, after a rough start in RPBE, 7 runs (120 to 124 atoms): 108 to 555 s each on 16 vCPUs (AMD EPYC, Intel Xeon).", "HSE06-D3(BJ) single point in VASP, after a rough start in RPBE, 7 runs (120 to 124 atoms): 219 to 362 s each on 32 vCPUs (AMD EPYC, Intel Xeon).", "r²SCAN+rVV10 force constants by finite differences in VASP, 7 runs (120 to 124 atoms): 2,654 to 5,640 s each on 32 vCPUs (AMD EPYC).", "r²SCAN+rVV10 force constants by finite differences in VASP, 2 runs (2 atoms): 263 to 299 s each on 8 vCPUs (AMD EPYC)."]}